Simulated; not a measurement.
{"formula": "Zn5TeSe4", "space_group": "I-4m2", "property": "point defect", "of": {"defect": "Se on Zn's site", "site": ["Zn", "4e", 0, 0, 0.1937]}, "method": {"name": "HSE06 supercell at one k-point, with the atoms held where r²SCAN left them after a search in PBEsol, and corrected for its size", "program": "VASP 6.6.1, with our DFT code for the band gap and the permittivities, and pydefect 0.10.1 for the correction"}, "notes": ["Only the nearest neighbours are listed, so longer bonds may be left out.", "The remaining notes are on the crystal's structure and ground state.", "The gap in r²SCAN is typically 20 to 30% too narrow, by our tests.", "With spin–orbit coupling a gap in r²SCAN is usually too narrow, so it needn't be nearer the real one than the gap without."], "caution": "Some of these results are doubtful; see the notes after them.", "structure": {"cell": {"a": 4.078, "c": 28.681}, "sites": [["Zn", "2a", 0, 0, 0], ["Zn", "4e", 0, 0, 0.1937], ["Zn", "4e", 0, 0, 0.4033], ["Te", "2c", 0, 0.5, 0.25], ["Se", "4f", 0, 0.5, 0.0483], ["Se", "4f", 0, 0.5, 0.6451]], "relaxed_in": "r²SCAN", "starting_structure": "a calculated one from the Materials Project"}, "values": {"host_band_gap_eV": 2.07, "stable_charges": [2, 1, 0, -2], "transition_levels": [{"charges": "+2/+1", "above_valence_band_eV": 0.05, "below_conduction_band_eV": 2.02}, {"charges": "+1/0", "above_valence_band_eV": 0.3, "below_conduction_band_eV": 1.77}, {"charges": "0/-2", "above_valence_band_eV": 1.68, "below_conduction_band_eV": 0.39}]}, "ground_state": {"method": "r²SCAN", "program": "our DFT code", "energy_above_hull_meV_per_atom": 15, "magnetic_order": "none"}, "notes_on_the_results": {"notes": ["Charges from +4 to −2 were calculated, in a supercell of 90 atoms whose images lie 12.2 Å apart. There, at one mean-value k-point, away from Γ, VASP relaxed 31 defect structures with PBEsol, and then, with r²SCAN, the best at each charge that the defect held. A relaxation stops, often at its first step in the second functional, once it is predicted to gain under 4 meV more in the first or 8 meV in the second, and that gain is counted. One that runs out of steps may have up to 50 meV left. The size correction (after Kumagai and Oba) uses a static permittivity of 9.7 to 9.8 by axis. Of three sites it is on the one that is lowest at a charge of +4, by 0.54 and 0.57 eV in PBEsol. Its other charges were started only there, and on another site its levels may differ.", "VASP then ran HSE06 on five of the defect's structures and on the perfect cell, with the atoms held. Those are the states that were stable in r²SCAN or might become so, and the hybrid hasn't tested any other charge. The valence-band top is the perfect cell's highest level, moved by r²SCAN's step from its k-point to the true top, and the gap of 2.1 eV is HSE06's by our DFT code. These values leave out spin–orbit coupling, which narrows the ground state's gap by 0.21 eV.", "As the Fermi level rises through the gap, the defect's charge goes from +2 to +1, then 0, then −2. (+2/+1) lies 0.05 eV above the valence-band top and 2.02 eV below the conduction-band bottom. (+1/0) lies 0.30 eV above the valence-band top and 1.77 eV below the conduction-band bottom. (0/−2) lies 1.68 eV above the valence-band top and 0.39 eV below the conduction-band bottom. It takes more than one electron at once (negative U), and there the charge −1 lies 0.18 eV higher.", "Counting from the valence-band top, the study from r²SCAN's energies, in the same gap, has (+2/+1) at 0.06 eV; (+1/0) at 0.36 eV; (0/−2) at 1.61 eV.", "At a charge of +2, it has 2 Se at 2.67 to 2.70 Å and 2 Te at 2.71 Å, where Zn had 2 Se at 2.47 Å and 2 Te at 2.60 Å. At a charge of +1, with one unpaired electron and 71% of the atoms' spin on two Se, it has 2 Te at 2.65 Å and 2 Se at 2.71 to 3.10 Å, where Zn had 2 Se at 2.47 Å and 2 Te at 2.60 Å, and lies 0.5 Å off the site. At a charge of 0, it has 2 Te at 2.63 Å and 1 Se at 2.71 Å, where Zn had 2 Se at 2.47 Å and 2 Te at 2.60 Å (of which 1 Se is now 3.44 Å away), and lies 1.0 Å off the site. At a charge of −2, it has 1 Zn at 2.39 Å and 1 Te at 2.47 Å, where Zn had 2 Se at 2.47 Å and 2 Te at 2.60 Å (of which 1 Te is now 3.64 Å away and 2 Se are now 3.03 to 3.42 Å away), and lies 1.7 Å off the site, and one Te atom has moved 1.1 Å away from the defect's site.", "That near the valence-band top, and at so high a charge, (+2/+1) may not lie in the gap at all, given the error of the correction for the cell's size."], "on_the_method": {"known_error": "This sort of defect wasn't checked systematically, but donors' levels deeper than 0.1 eV were 0.3 eV from measured ones on average, and anion vacancies' 0.5 eV."}}, "run_times": {"this_property": ["Our DFT code, r²SCAN single point (10 atoms, 49 k-points): 7 s on 4 vCPUs (Intel Xeon 6975P-C).", "Our DFT code, HSE06 single point (10 atoms, 49 k-points): 40 s on 16 vCPUs (Intel Xeon).", "Our DFT code, r²SCAN single point with band energies (10 atoms, 81 k-points, bands at 4 k-points): 9 s on 4 vCPUs (Intel Xeon 6975P-C).", "Our DFT code, r²SCAN DFPT Γ-point phonons, permittivity and Born charges with their ground state (10 atoms, 81 k-points, 392-point k-mesh for the density and further k-points of its own for the field's response): 68 s on 16 vCPUs (AMD EPYC).", "pydefect, finite-size charge corrections, 33 runs: 2 to 4 s each on 4 vCPUs, summing to 92 s.", "Its runs, timed or not, include those on the perfect crystal, and the semilocal search for the defect's structures."]}}